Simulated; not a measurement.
{"material": "amorphous Ge₄₅Sb₂₅Te₃₀", "nominal_atomic_percent": {"Ge": 45.0, "Sb": 25.0, "Te": 30.0}, "how_its_cells_were_made": "A learned potential (a NEP) cooled 6 melts of about 100 atoms (starting temperature 1200 K) at 0.7 K/ps, under 0.3 GPa, and another, PET-MAD, annealed them. VASP, in r²SCAN+rVV10 without spin, then relaxed each glass's atoms and volume at 0 K. The melts were cooled under a load, which was chosen to bring six trial glasses near their measured densities. So fast a quench leaves more disorder than a real glass has, and the composition may really crystallise or unmix.", "cell": "Number 6 of 6. One cell's values scatter about the glass's.", "atoms_in_the_cell": {"Ge": 46, "Sb": 26, "Te": 31}, "structure": {"method": "A learned potential's quench, last relaxed in r²SCAN+rVV10 by our DFT code.", "cubic_cell_side_angstrom": 14.575, "positions_angstrom": {"Ge": [[3.58, 6.17, 12.62], [3.06, 4.31, 8.04], [12.77, 1.97, 3.43], [8.05, 11.55, 2.75], [6.95, 11.46, 8.18], [1.74, 7.45, 9.57], [11.06, 11.22, 9.48], [10.05, 2.6, 8.0], [5.85, 11.2, 13.01], [6.11, 4.49, 0.3], [1.25, 10.24, 6.26], [9.07, 10.31, 0.74], [14.46, 5.88, 10.37], [10.73, 3.24, 3.06], [12.59, 14.5, 9.01], [0.51, 3.15, 13.6], [8.06, 0.4, 5.11], [5.52, 11.22, 3.05], [1.95, 0.06, 0.27], [13.18, 0.22, 1.88], [10.28, 0.65, 9.46], [3.67, 10.77, 6.05], [12.51, 0.85, 14.12], [0.6, 8.68, 13.68], [11.63, 5.09, 1.81], [9.76, 11.71, 13.42], [1.65, 13.95, 4.43], [1.59, 4.72, 11.92], [0.45, 12.59, 6.16], [8.47, 2.68, 6.1], [10.57, 6.82, 5.36], [13.18, 1.38, 5.73], [11.72, 13.03, 14.18], [6.56, 14.34, 10.5], [10.96, 9.67, 7.48], [6.47, 13.41, 6.38], [4.42, 14.04, 0.05], [9.61, 4.5, 4.9], [8.53, 3.28, 11.72], [12.78, 13.72, 6.64], [9.87, 10.2, 11.42], [0.74, 13.59, 2.18], [9.46, 11.05, 4.81], [7.69, 7.57, 12.45], [9.85, 4.23, 9.85], [9.61, 6.42, 1.42]], "Sb": [[6.09, 2.5, 10.96], [0.37, 3.58, 3.3], [6.54, 3.73, 7.58], [9.21, 12.98, 8.64], [8.37, 9.52, 6.71], [4.34, 13.1, 4.68], [2.42, 11.72, 9.99], [10.5, 7.65, 12.09], [7.91, 6.18, 3.59], [12.48, 3.4, 7.27], [8.42, 5.18, 13.71], [4.28, 2.81, 6.09], [10.29, 1.23, 12.04], [0.45, 8.34, 4.59], [9.5, 6.85, 9.43], [1.23, 1.84, 5.47], [0.28, 0.58, 12.77], [8.07, 14.3, 2.44], [14.16, 11.19, 2.19], [13.11, 5.02, 14.11], [13.92, 2.18, 9.41], [10.14, 13.4, 5.95], [4.24, 6.73, 8.46], [2.81, 6.9, 5.68], [6.74, 3.66, 2.79], [12.04, 3.43, 11.23]], "Te": [[4.22, 13.4, 11.59], [5.06, 2.44, 13.59], [12.02, 10.12, 5.1], [7.65, 13.22, 13.51], [5.17, 0.51, 2.53], [7.34, 10.05, 10.75], [5.42, 0.5, 8.12], [1.88, 9.61, 2.48], [0.84, 5.19, 6.88], [8.94, 2.51, 1.23], [4.33, 6.4, 0.53], [1.78, 13.75, 8.13], [2.76, 2.96, 10.27], [6.75, 6.33, 6.56], [2.81, 8.61, 11.89], [5.07, 9.06, 4.57], [4.07, 11.44, 0.83], [4.36, 10.15, 8.52], [12.8, 6.07, 3.95], [5.77, 6.04, 11.11], [0.64, 6.45, 0.65], [0.39, 9.61, 8.63], [2.11, 2.64, 1.14], [11.0, 8.62, 1.18], [13.72, 11.25, 13.97], [13.03, 12.5, 10.65], [6.95, 8.88, 0.12], [13.48, 8.1, 11.61], [3.84, 4.79, 4.06], [11.89, 7.21, 7.91], [11.14, 13.09, 2.25]]}}, "density": {"method": "The volume that VASP's r²SCAN+rVV10 gave after the learned potential's quench.", "known_error": "It was about 4% under the measured density in 32 chalcogenide glasses and films.", "g_per_cm3": 5.61}, "thermal_conductivity": {"method": "Calculated by the harmonic theory of Allen and Feldman, in r²SCAN+rVV10 without spin, by our plane-wave PAW DFT code. That relaxed the cell's atoms again at its volume, to 0.003 eV/Å, and found its force constants by perturbation theory, at 300 eV and Γ. They were interpolated to 4×4×4 wavevectors. The long-ranged forces of the Born charges are left out in this cell, where the filled and empty levels at that k-point, which may be a defect's, lie within 0.5 eV, and the levels there are smeared by 0.05 eV. A mode's diffusivity sums its couplings to the others by the heat flux, and we gave that sum's delta function a Gaussian's standard deviation of 0.34 meV, which is four spacings of the lower half of the modes. The modes have Bose–Einstein statistics, and the structure is frozen at every temperature. Anharmonicity, the long free paths of sound waves, any electrons' heat and a film's interfaces are left out.", "known_error": "It usually reads low, and it failed its check on changes. For about 35 chalcogenide glasses and films at room temperature, it gave a median of about 0.75 of the measured value, and 0.6 to 1.15 for eight in ten. Most bulk selenides read about 0.7, as did Ge₂Sb₂Te₅, the best-measured film, while one laboratory's films and two Te-rich glasses mostly read high. It followed the changes among bulk Ge–Ga–Se glasses, but among like tellurides it did worse than assuming none. Other temperatures are unchecked, and many such glasses soften or crystallise below 600 K.", "at_300_k_w_per_m_k": 0.176, "along_x_y_and_z_at_300_k_w_per_m_k": [0.171, 0.179, 0.177], "by_temperature_w_per_m_k": {"100 K": 0.161, "150 K": 0.17, "200 K": 0.173, "250 K": 0.175, "300 K": 0.176, "400 K": 0.177, "500 K": 0.177, "600 K": 0.177}}, "run_times": ["r²SCAN+rVV10 relaxation, perturbation theory and Allen–Feldman sums in our DFT code (103 atoms): 1,001 s on 16 vCPUs (AMD EPYC)."]}